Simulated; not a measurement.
{"material": "amorphous SiO₂/largely crystalline HfO₂ with an oxide layer of 50% Al and 50% Be, at 3.6×10¹⁴ cations/cm²", "family": "thinner and thicker dipole layers between amorphous silica and largely crystalline hafnia", "design": {"dopant": "Be", "codopant": "Al", "share": 50, "cations": 4}, "added_cations_1e14_per_cm2": {"Al": 1.81, "Be": 1.81}, "method": "Learned potentials made this structure. NEP89 quenched the two films, and PET-MAD relaxed them, and then, with every mass set to 25 u, melted the middle of the stack at 5000 K, held it at 3200 K for 4.5 ps, cooled it to 1400 K in 9 ps and then to 100 K, and relaxed it. r²SCAN at 500 eV (PAW, Γ point, dipole correction) then relaxed it for up to 12 steps, towards 0.12 eV/Å. Atoms tagged 0 stayed where the potentials put them, and those tagged 2 moved as one body. The undoped stacks' and crystalline oxides' values were calculated beforehand in the DFT code, with the same PAW files. A threshold shift is the vacuum step of a blank, which is the same stack with a layer of HfO₂, less this stack's. The blank's layer has as many cations as this one. What HSE06 adds to the blank is taken from a blank with eight. No cell was tested for whether bonds still join the silica to the hafnia.", "check_against_measurements": "At this dose the method failed its check. With La, Al and Y, mean shifts from the blank were 0.165 V off, where predicting no shift gives 0.166, though the three came out in the measured order. From the stack with no layer, which wasn't the check's zero, they were 0.05 V off. The measured values were interpolated or scaled from other doses, and the other elements and quantities are unchecked at this one. Measured with Al alone, in other stacks: +40 mV for each 10¹⁴/cm² (Suarez-Segovia et al., IEEE Electron Device Letters), and +0.12 V for 0.56 nm of its oxide (Zheng et al., IEEE Transactions on Electron Devices, 2022). No measured shift was compared for Be.", "limits": "There is no silicon channel, gate metal or fixed charge, and the layer was put at the interface by hand. The potentials have no explicit long-range electrostatics. PET-MAD's energies favour large dipoles more than r²SCAN's do, so it probably exaggerates differences between layers. The slab's free faces can set its gap. The melt's height is fixed by an assumed volume for each oxide, which the added thickness mostly repeats.", "note": "This is one small glass. Its step scatters from glass to glass by 0.6 to 1.2 V, depending on the layer, so only the mean of many is a prediction. A state's shares are as the DFT code divides it among the atoms, and another division would give other shares.", "zero_of_the_shifts": "The blank only adds HfO₂ to HfO₂, which should shift nothing, yet its vacuum step lies 0.21 ± 0.05 V from that of the stack with no layer, for an unknown cause. So the zero of these shifts is unsure by about that much, and those from the blank were mostly more negative than the measured ones.", "threshold_shift_of_all_cells_V": {"mean": 0.135, "standard_error": 0.071, "cells": 126, "mean_from_the_stack_with_no_layer": 0.341}, "r2SCAN": {"vacuum_step_hafnia_less_silica_eV": -1.491, "slab_gap_eV": 4.001, "highest_filled_state_shares": {"Si": 0.01, "O": 0.94, "Hf": 0.03, "Be": 0.02, "Al": 0.0}, "lowest_empty_state_shares": {"Si": 0.0, "O": 0.39, "Hf": 0.61, "Be": 0.0, "Al": 0.0}, "threshold_shift_V": 0.825, "largest_force_left_eV_per_angstrom": 0.119, "dopants": {"Al": {"effective_coordination_number": 4.1, "oxygen_bond_angstrom": 1.802, "share_of_its_oxygens_on_Si": 0.44, "share_of_its_oxygens_on_Hf": 0.56}, "Be": {"effective_coordination_number": 3.18, "oxygen_bond_angstrom": 1.557, "share_of_its_oxygens_on_Si": 0.71, "share_of_its_oxygens_on_Hf": 0.43}}, "Si_O_Si_bridges": 42, "oxygens_on_one_Si": 12, "O_O_bonds": 0}, "structure_from_the_learned_potentials": {"cell_angstrom": [10.5, 10.5, 27.0], "elements": "Si O Si O O O O O O Si O O Si O O O Si O O O Si O O O Si O O O O O Si O Si Si Si Si Si Si O O O O O Si Si O O O Si O O Si O Si Si O O Si O Si O O O O Si O O O O O Si O O O O Hf O O O O Hf O O Hf O Hf Hf O O O O O Hf O Hf O Hf O Hf Hf Hf O Hf O Hf O Hf O Hf O O Hf O O Hf O Hf O O O O O O Hf Hf Hf Hf O O O O Hf O O O O O O O O O Hf O O O Be O Be O O Al O Al", "tags": "110101100111101110000000111110101111000111001001001010011001101110010001122221121222121211112112111212122211222112112211121112211222222211112212111111111", "positions_angstrom": [[7.755, 7.619, 13.408], [5.72, 7.377, 16.359], [9.562, 9.841, 6.349], [7.976, 10.417, 12.067], [8.583, 8.67, 5.741], [0.421, 4.551, 11.26], [9.628, 2.912, 10.005], [3.155, 3.699, 7.904], [9.185, 4.072, 5.645], [3.564, 7.28, 10.334], [2.272, 10.479, 10.055], [1.021, 1.728, 11.727], [7.792, 7.248, 9.391], [2.905, 9.26, 7.637], [4.323, 8.531, 9.54], [5.823, 3.742, 9.66], [2.828, 9.182, 9.239], [1.441, 1.63, 7.34], [7.373, 2.01, 5.824], [2.531, 6.176, 7.354], [7.741, 3.559, 6.276], [5.068, 5.57, 7.634], [2.299, 7.861, 5.414], [6.284, 1.317, 8.095], [1.338, 0.151, 11.398], [1.667, 2.903, 9.643], [6.487, 7.845, 12.426], [5.768, 4.457, 12.235], [4.568, 8.87, 13.992], [8.574, 0.166, 7.366], [6.622, 0.724, 11.729], [7.752, 3.458, 7.931], [5.93, 3.325, 13.44], [6.764, 2.59, 8.993], [5.099, 8.652, 12.472], [6.438, 4.818, 10.776], [7.122, 0.737, 6.839], [2.515, 6.272, 5.737], [0.587, 4.054, 7.36], [2.071, 7.877, 9.931], [4.671, 3.38, 14.447], [3.645, 5.759, 9.753], [2.121, 0.061, 5.436], [1.067, 1.28, 5.771], [1.563, 9.924, 14.214], [4.037, 5.784, 5.26], [10.129, 0.573, 5.437], [8.255, 8.568, 10.217], [3.575, 5.255, 8.189], [0.416, 9.106, 6.861], [7.968, 4.324, 11.001], [7.108, 8.424, 6.44], [0.945, 8.473, 14.506], [5.492, 5.781, 6.074], [1.964, 9.177, 6.311], [6.574, 6.325, 10.124], [6.133, 1.85, 12.78], [1.657, 3.068, 8.076], [7.347, 8.009, 8.0], [0.57, 2.996, 10.81], [9.039, 6.212, 9.297], [6.373, 9.893, 6.281], [4.023, 7.566, 11.851], [10.414, 9.901, 11.159], [8.972, 9.248, 11.491], [0.985, 2.749, 5.062], [1.237, 5.369, 5.189], [7.209, 1.739, 10.42], [6.233, 7.219, 5.808], [6.572, 4.59, 5.748], [0.334, 4.105, 5.759], [5.417, 10.11, 11.694], [9.35, 9.355, 16.405], [2.356, 8.248, 20.118], [0.593, 3.314, 21.933], [4.105, 7.134, 20.404], [5.851, 5.728, 19.918], [0.477, 1.703, 18.092], [4.08, 1.686, 18.262], [7.61, 0.507, 21.869], [5.818, 0.44, 17.84], [4.101, 3.318, 21.931], [0.6, 0.505, 21.875], [4.099, 1.883, 20.406], [0.066, 3.324, 15.166], [0.605, 7.131, 20.411], [9.446, 5.546, 17.769], [7.597, 3.317, 21.928], [5.837, 3.767, 17.557], [7.481, 8.584, 14.664], [0.848, 9.755, 17.728], [9.097, 8.108, 12.623], [9.348, 4.467, 21.506], [8.964, 2.415, 12.508], [5.775, 5.781, 17.716], [2.344, 0.471, 19.921], [9.29, 0.365, 17.686], [2.606, 10.124, 15.516], [7.479, 3.012, 16.617], [2.347, 4.466, 21.506], [2.378, 0.546, 17.56], [5.849, 2.999, 20.111], [0.514, 8.206, 16.424], [4.098, 5.758, 21.872], [0.595, 1.881, 20.404], [4.112, 8.566, 21.932], [7.757, 8.056, 16.498], [2.47, 7.358, 16.347], [5.85, 4.468, 21.5], [7.605, 8.567, 21.93], [5.856, 8.251, 20.109], [4.063, 8.475, 15.842], [0.943, 4.63, 17.528], [9.348, 5.727, 19.925], [2.417, 5.952, 17.816], [7.628, 6.756, 18.286], [9.358, 9.719, 21.502], [9.359, 8.249, 20.117], [3.809, 4.899, 16.834], [7.534, 5.185, 16.369], [0.577, 6.988, 18.269], [0.61, 8.564, 21.938], [5.829, 1.608, 16.228], [4.231, 2.995, 16.363], [9.631, 1.951, 14.233], [7.601, 1.883, 20.4], [5.858, 9.716, 21.501], [7.326, 9.617, 17.73], [4.208, 9.754, 17.399], [5.853, 0.474, 19.918], [7.596, 5.759, 21.878], [7.605, 7.134, 20.405], [4.102, 0.507, 21.874], [2.346, 2.995, 20.121], [9.354, 0.474, 19.914], [2.342, 5.723, 19.922], [2.143, 10.066, 12.69], [7.249, 3.558, 14.478], [4.166, 6.878, 18.395], [8.698, 1.408, 15.995], [0.599, 5.756, 21.883], [2.357, 9.716, 21.506], [7.591, 1.645, 18.296], [9.347, 3.001, 20.112], [9.497, 6.861, 16.247], [7.644, 5.076, 14.81], [0.424, 0.533, 14.356], [8.477, 2.735, 11.132], [2.312, 2.289, 16.472], [7.882, 6.09, 13.8], [9.486, 4.85, 10.265], [9.225, 3.611, 17.437], [0.577, 3.067, 16.829]]}, "structure_after_r2SCAN": {"cell_angstrom": [10.5, 10.5, 27.0], "elements": "Si O Si O O O O O O Si O O Si O O O Si O O O Si O O O Si O O O O O Si O Si Si Si Si Si Si O O O O O Si Si O O O Si O O Si O Si Si O O Si O Si O O O O Si O O O O O Si O O O O Hf O O O O Hf O O Hf O Hf Hf O O O O O Hf O Hf O Hf O Hf Hf Hf O Hf O Hf O Hf O Hf O O Hf O O Hf O Hf O O O O O O Hf Hf Hf Hf O O O O Hf O O O O O O O O O Hf O O O Be O Be O O Al O Al", "tags": "110101100111101110000000111110101111000111001001001010011001101110010001122221121222121211112112111212122211222112112211121112211222222211112212111111111", "positions_angstrom": [[7.848, 7.707, 13.324], [5.793, 7.54, 16.297], [9.562, 9.841, 6.349], [8.039, 10.478, 12.01], [8.583, 8.67, 5.741], [0.432, 4.594, 11.225], [9.664, 2.943, 9.95], [3.155, 3.699, 7.904], [9.185, 4.072, 5.645], [3.604, 7.31, 10.335], [2.345, 10.54, 10.01], [1.062, 1.782, 11.712], [7.826, 7.281, 9.377], [2.905, 9.26, 7.637], [4.361, 8.55, 9.519], [5.823, 3.764, 9.637], [2.87, 9.209, 9.234], [1.441, 1.63, 7.34], [7.373, 2.01, 5.824], [2.531, 6.176, 7.354], [7.741, 3.559, 6.276], [5.068, 5.57, 7.634], [2.299, 7.861, 5.414], [6.284, 1.317, 8.095], [1.398, 0.222, 11.339], [1.69, 2.922, 9.639], [6.564, 7.927, 12.363], [5.797, 4.519, 12.188], [4.658, 8.963, 13.955], [8.574, 0.166, 7.366], [6.675, 0.783, 11.705], [7.752, 3.458, 7.931], [5.975, 3.402, 13.391], [6.758, 2.605, 8.975], [5.167, 8.716, 12.436], [6.466, 4.852, 10.728], [7.122, 0.737, 6.839], [2.515, 6.272, 5.737], [0.587, 4.054, 7.36], [2.112, 7.93, 9.968], [4.71, 3.477, 14.386], [3.655, 5.787, 9.75], [2.121, 0.061, 5.436], [1.067, 1.28, 5.771], [1.643, 10.064, 14.153], [4.037, 5.784, 5.26], [10.129, 0.573, 5.437], [8.312, 8.617, 10.167], [3.575, 5.255, 8.189], [0.416, 9.106, 6.861], [7.992, 4.348, 10.935], [7.108, 8.424, 6.44], [0.993, 8.629, 14.446], [5.492, 5.781, 6.074], [1.964, 9.177, 6.311], [6.602, 6.364, 10.102], [6.195, 1.915, 12.758], [1.657, 3.068, 8.076], [7.347, 8.009, 8.0], [0.586, 3.038, 10.796], [9.069, 6.247, 9.268], [6.373, 9.893, 6.281], [4.096, 7.608, 11.842], [10.476, 9.983, 11.066], [9.043, 9.322, 11.416], [0.985, 2.749, 5.062], [1.237, 5.369, 5.189], [7.236, 1.785, 10.393], [6.233, 7.219, 5.808], [6.572, 4.59, 5.748], [0.334, 4.105, 5.759], [5.466, 10.178, 11.661], [9.411, 9.515, 16.358], [2.429, 8.428, 20.042], [0.666, 3.494, 21.858], [4.178, 7.314, 20.329], [5.924, 5.908, 19.843], [0.542, 1.881, 18.015], [4.15, 1.873, 18.185], [7.682, 0.688, 21.794], [5.887, 0.61, 17.774], [4.174, 3.498, 21.856], [0.672, 0.686, 21.8], [4.172, 2.063, 20.331], [0.12, 3.479, 15.082], [0.678, 7.311, 20.336], [9.528, 5.714, 17.7], [7.67, 3.497, 21.853], [5.916, 3.938, 17.496], [7.593, 8.691, 14.572], [0.923, 9.934, 17.649], [9.194, 8.19, 12.547], [9.42, 4.647, 21.431], [9.019, 2.479, 12.434], [5.842, 5.945, 17.649], [2.416, 0.651, 19.846], [9.352, 0.539, 17.615], [2.686, 10.271, 15.446], [7.549, 3.179, 16.546], [2.42, 4.646, 21.431], [2.449, 0.714, 17.483], [5.922, 3.179, 20.036], [0.574, 8.374, 16.36], [4.17, 5.938, 21.797], [0.668, 2.061, 20.329], [4.184, 8.746, 21.857], [7.824, 8.212, 16.424], [2.534, 7.52, 16.285], [5.923, 4.648, 21.425], [7.678, 8.747, 21.855], [5.928, 8.431, 20.034], [4.132, 8.623, 15.808], [1.013, 4.803, 17.436], [9.421, 5.907, 19.85], [2.492, 6.116, 17.739], [7.703, 6.921, 18.207], [9.431, 9.899, 21.426], [9.431, 8.429, 20.042], [3.892, 5.062, 16.778], [7.592, 5.345, 16.278], [0.652, 7.158, 18.197], [0.683, 8.744, 21.863], [5.907, 1.779, 16.168], [4.294, 3.156, 16.309], [9.711, 2.084, 14.164], [7.673, 2.063, 20.325], [5.931, 9.896, 21.426], [7.377, 9.791, 17.639], [4.277, 9.931, 17.342], [5.925, 0.654, 19.843], [7.669, 5.94, 21.803], [7.678, 7.314, 20.33], [4.174, 0.688, 21.799], [2.419, 3.175, 20.046], [9.426, 0.654, 19.839], [2.414, 5.903, 19.847], [2.212, 10.147, 12.626], [7.294, 3.68, 14.407], [4.234, 7.062, 18.316], [8.781, 1.571, 15.93], [0.672, 5.936, 21.808], [2.429, 9.897, 21.431], [7.66, 1.824, 18.222], [9.42, 3.181, 20.037], [9.565, 7.025, 16.182], [7.701, 5.197, 14.729], [0.52, 0.686, 14.308], [8.508, 2.773, 11.066], [2.37, 2.457, 16.401], [7.979, 6.178, 13.698], [9.515, 4.876, 10.212], [9.296, 3.784, 17.372], [0.638, 3.236, 16.748]]}, "run_times": ["melt and quench of 2 cells with the learned potential PET-MAD, 64 runs (153 atoms): 2,022 to 5,559 s each on 4 vCPUs (AMD EPYC, Intel Xeon).", "r²SCAN relaxation, 128 runs (153 atoms): 87 to 717 s each on 16 vCPUs (AMD EPYC, Intel Xeon).", "HSE06 single point, 4 runs (153 atoms): 352 to 826 s each on 16 vCPUs (AMD EPYC, Intel Xeon)."]}